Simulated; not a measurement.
{"formula": "TmAlSi", "space_group": "Cmcm", "property": "Bader charges", "method": {"name": "r²SCAN, with Bader's analysis of the density", "program": "our DFT code", "known_error": "In our tests on ten compounds of lanthanides with 4f in the core, our DFT code's charge on the lanthanide was 0.03 to 0.08 e higher than VASP's, and no other element's differed by more."}, "notes": ["A Bader charge is not an oxidation state: in a salt it's usually smaller, and in an alloy it also counts how the atoms share the space.", "Our own script averages the atoms' charges, and gives any maximum of the density on a bond between two like atoms of a non-metal or metalloid to those atoms.", "Electrons between the atoms, as in an electride, count as an atom's unless the density has a maximum there.", "The remaining notes are on the crystal's structure and ground state.", "Tm is calculated as trivalent, with its 4f electrons held in the core, so their moment and levels are left out. Its PAW file is pslibrary's, regenerated with an added f projector that was set by agreement with VASP."], "caution": "The crystal's structure or ground state is in some doubt; see the notes after the results.", "structure": {"cell": {"a": 3.958, "b": 10.12, "c": 5.627}, "sites": [["Tm", "4c", 0, 0.3051, 0.25], ["Al", "4a", 0, 0, 0], ["Si", "4c", 0, 0.6007, 0.25]], "relaxed_in": "r²SCAN", "starting_structure": "a calculated one from the Materials Project"}, "values": {"mean_charges_e": {"Tm": 1.46, "Al": 0.86, "Si": -2.33}, "mean_basin_volumes_Å3": {"Tm": 15.9, "Al": 13.0, "Si": 27.5}}, "ground_state": {"method": "r²SCAN", "program": "our DFT code", "energy_above_hull_meV_per_atom": 0, "magnetic_order_without_4f_moments": "none"}, "notes_on_the_results": {"notes": ["The remaining notes are on the crystal's structure and ground state.", "Learned potentials relaxed some other structures of this formula and put them higher, and DFT didn't calculate them, so one may still be lower."]}, "run_times": {"this_property": ["Our DFT code, r²SCAN single point with Bader charges (6 atoms, 750 k-points): 20 s on 4 vCPUs (AMD EPYC)."]}}